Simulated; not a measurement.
{"formula": "HgNp2Br8", "space_group": "C2/m", "property": "effective masses", "method": {"name": "r²SCAN+rVV10 without spin–orbit coupling or phonons, as the bare bands' conductivity masses, averaged over each edge's carriers at 300 K", "program": "The DFT code and BoltzTraP2 26.3.1", "known_error": "We have no test on magnets or on bands as narrow as its electrons', whose masses depend strongly on the functional, and whose real carriers often hop as small polarons."}, "notes": ["A carrier's mass is the harmonic mean over directions.", "The distance to the next band is the least at one k-point, among the states within 0.1 eV of the edge.", "The moments are held in their order, which a real crystal may have lost at 300 K. Another order, even of nearly the same energy, can halve or double a heavy mass.", "Values are capped at 50 mₑ. A heavier mass is only rough, and the interpolation's noise can make it far too light.", "In reality an actinide's 5f bands are much changed by spin–orbit coupling and by correlation, which are left out, so the figures for any edge that is made of them are only a rough guide.", "The remaining notes are on the crystal's structure and ground state.", "A partly filled 5f shell has several states in r²SCAN, and a calculation can end in one that is up to 0.1 eV per atom above the lowest, with another gap and another ranking of the magnetic orders.", "The ground state's moments on neptunium are the spins alone, without the orbital moments that spin–orbit coupling brings. The real moments on neptunium, and their order, may be quite different, or they may vanish.", "r²SCAN puts the filled 5f levels of neptunium too high and the empty ones too low, so the real gap may be much wider than r²SCAN's, as it was by 1.5 to 2 eV in our tests of three dioxides.", "r²SCAN+rVV10 can choose the wrong magnetic order, or give one to a crystal that really has none."], "caution": "Some of these results are doubtful; see the notes after them.", "structure": {"cell": {"a": 11.599, "b": 8.763, "c": 8.597, "beta": 120.23}, "sites": [["Hg", "2a", 0, 0, 0], ["Np", "4i", 0.189, 0, 0.4543], ["Br", "4i", 0.1191, 0, 0.7255], ["Br", "4i", 0.3244, 0, 0.2786], ["Br", "8j", 0.1034, 0.2994, 0.2956]], "relaxed_in": "r²SCAN+rVV10", "starting_structure": "a calculated one from the Alexandria database"}, "values": {"electron_mass_mₑ": 8.9, "electron_masses_by_direction_mₑ": {"along b": 3.8, "at 11° from the normal to the ab plane": 17, "at 11° from a": "over 50"}, "electron_density_of_states_mass_mₑ": 9.2, "effective_density_of_conduction_states_at_300_K_per_cm3": 7e+20, "distance_to_the_next_conduction_band_of_its_spin_eV": 0.0, "hole_mass_mₑ": 0.8, "hole_masses_by_direction_mₑ": {"at 12° from the normal to the ab plane": 0.32, "along b": 2.4, "at 12° from a": 5.5}, "hole_density_of_states_mass_mₑ": 1.2, "effective_density_of_valence_states_at_300_K_per_cm3": 3.4e+19, "distance_to_the_next_valence_band_of_its_spin_eV": 0.1}, "ground_state": {"method": "r²SCAN+rVV10", "program": "dft", "energy_above_hull_meV_per_atom": 168, "magnetic_order": "antiferromagnetic"}, "notes_on_the_results": {"notes": ["Electrons: 3.81 mₑ along b, 16.8 at 11° from the normal to the ab plane and 66 at 11° from a, with a harmonic mean of 8.90. Their density-of-states mass, with all bands and valleys, is 9.19 mₑ. At the edge's own wavevector, the next band of its spin lies 0.11 eV higher. Among the states within 0.1 eV of the edge, that vertical distance falls to zero.", "The gap of these bands, 0.39 eV, is well under HSE06's, 0.86, so their edges may be other states than the real ones, or have other shapes.", "The magnetic cell is twice as large as the crystal's primitive cell. That folds the bands, so the next band can be the same one, brought from another wavevector.", "The remaining notes are on the crystal's structure and ground state.", "The crystal's relaxation moved far from the starting structure.", "The crystal's strongest bonds, judged by their lengths, formed layers before its relaxation, and now form a three-dimensional network."]}, "run_times": {"this_property": ["r²SCAN+rVV10 single point with band energies, 6 runs (22 atoms, 60 k-points, spin-polarised): from 10 min (bands at 320 k-points) to 16 min (bands at 217 k-points) on 16 vCPUs (Intel Xeon), summing to 79 min.", "BoltzTraP2, band interpolation and Boltzmann transport (22 atoms, 16 bands, 605 irreducible k-points): 13 s on 4 vCPUs (AMD EPYC).", "Together these used 21 vCPU-hours."]}}